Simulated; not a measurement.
{"formula": "Ge7Si9", "space_group": "Pm", "property": "lattice thermal conductivity", "of": {"temperature_K": 600}, "method": {"name": "the phonons' Boltzmann equation with three-phonon, four-phonon and isotope scattering, and wave-like tunnelling between branches, on forces from r²SCAN", "program": "The DFT code, phono3py 4.13 and FourPhonon 1.3, with our own scripts for the force constants", "known_error": "In our test of r²SCAN near 300 K on 44 crystals that are bonded in three dimensions, it lay typically 13% above single crystals' measured values and 50% above polycrystals', and one in ten was off by a factor of 2."}, "notes": ["Ge and Si are ordered here on sites with like surroundings, over which a real sample may mix them at random. The conductivity is the ordered model's. Scattering by disorder is left out, so the disordered alloy's may be several times lower, above all where it mixes unlike masses.", "The conductivity is a mean over directions, for the perfect lattice as it is at 0 K, whether or not that survives to this temperature.", "The force constants were fitted to the forces in 142 randomly displaced supercells, with Born charges found by perturbation theory with r²SCAN.", "The strongest bonds set the cubic forces' share, which says little of a loosely held atom.", "The carriers' medians are weighted by the heat that each mode carries, and that of the free path needn't be the product of the other two. These medians follow whichever modes still carry the heat, so more scattering can raise them.", "Branches are counted from the lowest at each wavevector.", "The phonons' mesh has 165 wavevectors, and a listed mode's share of the heat is that of all its equivalent wavevectors together. The modes nearest Γ also stand for the longer waves that the mesh misses, so their shares, and those of the lowest frequencies, depend on the mesh.", "Tunnelling between branches is in the conductivity, and is left out of the shares of the heat and of the medians.", "This cell is nearly made up of copies of a smaller one, whose branches it folds together, so tunnelling's share isn't settled. In our test, on structures that a learned potential relaxed and with its forces, practically pure MgO, Si and AlN in cells of 16 to 64 atoms got 11 to 25% less conductivity than in their own cells, and up to 22% of it counted as tunnelling, against under 1%.", "An element's sites are numbered in the order in which the structure lists them.", "Wavevectors q are in the reciprocal axes of the conventional cell."], "caution": "Some of these results are doubtful; see the notes after them.", "values": {"conductivity_W_per_m_K": 17, "conductivity_by_axis_W_per_m_K": {"a": 13, "b": 22, "c": 15}, "isotopically_pure_conductivity_W_per_m_K": 17, "conductivity_in_100_nm_grains_W_per_m_K": 5.9, "conductivity_by_axis_within_one_100_nm_grain_W_per_m_K": {"a": 3.9, "b": 10, "c": 3.9}, "frequency_below_which_heat_is_carried_in_100_nm_grains_cm-1": {"50%": 80, "90%": 182}, "percent_of_heat_by_the_lowest_three_branches_in_100_nm_grains": 38, "lattice_thermal_diffusivity_mm2_per_s": 8.9, "isochoric_heat_capacity_MJ_per_m3_K": 1.87, "heat_carriers": {"median_free_path_nm": 270, "median_speed_km_per_s": 3.3, "median_lifetime_ps": 67, "percent_of_heat_capacity_that_carries_half_the_heat": 0.46}, "frequency_below_which_heat_is_carried_cm-1": {"50%": 52, "90%": 118}, "percent_of_heat_by_frequency_cm-1": {"0 to 40": 31, "40 to 60": 27, "60 to 80": 22, "80 to 100": 7, "100 to 120": 3, "120 to 140": 2, "140 to 160": 2, "160 to 180": 1, "over 180": 4}, "percent_of_heat_by_branch": {"1": 34, "2": 19, "3": 14, "4": 9, "5": 5, "6": 1, "7 to 96": 18}, "modes_that_carry_the_most_heat": [{"branch": 1, "at": "q = (0, 0, 1/3)", "equivalent_wavevectors": 2, "frequency_cm-1": 24, "speed_km_per_s": 3.3, "lifetime_ps": 560, "percent_of_heat": 5.7}, {"branch": 3, "at": "q = (1/5, 0, 0)", "equivalent_wavevectors": 2, "frequency_cm-1": 38, "speed_km_per_s": 6.2, "lifetime_ps": 170, "percent_of_heat": 4.3}, {"branch": 1, "at": "q = (0, 1/11, 0)", "equivalent_wavevectors": 2, "frequency_cm-1": 26, "speed_km_per_s": 3.3, "lifetime_ps": 390, "percent_of_heat": 4.0}, {"branch": 4, "at": "q = (0, 0, 1/3)", "equivalent_wavevectors": 2, "frequency_cm-1": 48, "speed_km_per_s": 6.4, "lifetime_ps": 80, "percent_of_heat": 3.0}, {"branch": 1, "at": "q = (1/5, 1/11, 1/3)", "equivalent_wavevectors": 4, "frequency_cm-1": 43, "speed_km_per_s": 3.6, "lifetime_ps": 150, "percent_of_heat": 2.7}, {"branch": 1, "at": "q = (1/5, 1/11, −1/3)", "equivalent_wavevectors": 4, "frequency_cm-1": 43, "speed_km_per_s": 3.6, "lifetime_ps": 160, "percent_of_heat": 2.7}, {"branch": 1, "at": "q = (1/5, 1/11, 0)", "equivalent_wavevectors": 4, "frequency_cm-1": 34, "speed_km_per_s": 3.3, "lifetime_ps": 160, "percent_of_heat": 2.7}, {"branch": 3, "at": "q = (0, 1/11, 0)", "equivalent_wavevectors": 2, "frequency_cm-1": 52, "speed_km_per_s": 6.2, "lifetime_ps": 66, "percent_of_heat": 2.5}], "heat_capacity_weighted_anharmonic_linewidth_percent_of_frequency": 0.82, "cubic_forces_at_classical_thermal_displacements_percent_of_harmonic": 20, "four_phonon_percent_of_heat_carrying_phonons_scattering": 11, "tunnelling_percent_of_conductivity": null}, "structure": {"cell": {"a": 11.069, "b": 3.915, "c": 15.656, "beta": 90}, "sites": [["Ge", "1a", 0, 0, 0], ["Ge", "1a", 0.0033, 0, 0.4967], ["Ge", "1a", 0.0076, 0, 0.2487], ["Ge", "1a", 0.1261, 0, 0.6267], ["Ge", "1a", 0.1308, 0, 0.8733], ["Ge", "1a", 0.4998, 0, 0.4986], ["Ge", "1a", 0.6266, 0, 0.6267], ["Ge", "1a", 0.6306, 0, 0.3724], ["Ge", "1b", 0.253, 0.5, 0.1226], ["Ge", "1b", 0.2568, 0.5, 0.6262], ["Ge", "1b", 0.3813, 0.5, 0.2502], ["Ge", "1b", 0.3837, 0.5, 0.9964], ["Ge", "1b", 0.7574, 0.5, 0.625], ["Ge", "1b", 0.8768, 0.5, 0.2483], ["Si", "1a", 0.1286, 0, 0.1228], ["Si", "1a", 0.1329, 0, 0.3737], ["Si", "1a", 0.5038, 0, 0.7532], ["Si", "1a", 0.5066, 0, 0.2467], ["Si", "1a", 0.5094, 0, 0.9981], ["Si", "1a", 0.6292, 0, 0.123], ["Si", "1a", 0.6314, 0, 0.8745], ["Si", "1a", 1.0005, 0, 0.7511], ["Si", "1b", 0.2536, 0.5, 0.3751], ["Si", "1b", 0.2565, 0.5, 0.8725], ["Si", "1b", 0.3753, 0.5, 0.4983], ["Si", "1b", 0.3824, 0.5, 0.7516], ["Si", "1b", 0.751, 0.5, 0.1225], ["Si", "1b", 0.7534, 0.5, 0.874], ["Si", "1b", 0.7551, 0.5, 0.3749], ["Si", "1b", 0.8739, 0.5, 0.9989], ["Si", "1b", 0.8781, 0.5, 0.4972], ["Si", "1b", 0.8799, 0.5, 0.7521]], "relaxed_in": "r²SCAN", "starting_structure": "a calculated one from the Open Quantum Materials Database"}, "ground_state": {"method": "r²SCAN", "program": "dft", "energy_above_hull_meV_per_atom": 9, "magnetic_order": "none"}, "notes_on_the_results": {"notes": ["Those differ slightly, which adds to the error of any difference between the runs, and can by itself fail a check.", "The conductivity would be 12% higher without four-phonon scattering, and 1% lower in the relaxation-time approximation.", "Our own correction for the longest sound waves, which phono3py's mesh samples poorly, gives 20% of the conductivity.", "The grains' walls are taken to scatter every phonon. The conductivity in grains includes 0.27 W/(m K) of tunnelling, which was calculated again with the walls' scattering added to the modes' widths. The values by axis within one grain include tunnelling.", "By the fitted force constants, the lowest optical mode at Γ is 62 cm⁻¹, moving the atoms mostly along b, with 87% of its kinetic energy on Ge (11% on Ge3 and 11% on Ge7) and 13% on Si; and the lowest mode of the waves that double the cell, at q = (0, 0, 1/2), is 35 cm⁻¹, moving the atoms mostly along b, with 76% of its kinetic energy on Ge and 24% on Si. Under 40 cm⁻¹ the fit can be off by tens of cm⁻¹, and can hide a weak instability. A mode can be low because its atoms are heavy, so these shares needn't show which atom is held most loosely.", "A separate calculation of its harmonic spectrum, by frozen waves, found no imaginary mode at its own wavevectors.", "The remaining notes are on the crystal's structure and ground state.", "At its size, the gap in r²SCAN is typically 20 to 40% too narrow, by our tests, and can be under half the real one."]}, "run_times": {"this_property": ["Drawing of randomly displaced supercells: 5 s on 4 vCPUs (AMD EPYC).", "r²SCAN single point, 146 runs: from 10 s (96 atoms, 4 k-points) to 2.4 min (160 atoms, 5 k-points) on 16 vCPUs, summing to 57 min.", "r²SCAN DFPT permittivity and Born charges with their ground state (32 atoms, 36 k-points, 144-point k-mesh for the field's response in a reduced basis): 18 min on 16 vCPUs (AMD EPYC).", "r²SCAN DFPT permittivity and Born charges with their ground state (32 atoms, 162 k-points, 384-point k-mesh for the density and further k-points of its own for the field's response): 10 min on 32 vCPUs (Intel Xeon).", "phono3py and FourPhonon, phonon Boltzmann transport with three-phonon scattering and randomly sampled four-phonon processes, after a fit of force constants to given forces (32 atoms, 165 three-phonon q-points): 31 min on 32 vCPUs (AMD EPYC).", "Together these used 42 vCPU-hours."]}}